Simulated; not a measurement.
{"formula": "RbVPS5", "space_group": "C2/m", "property": "electric field gradients and quadrupole couplings", "method": {"name": "r²SCAN+rVV10", "program": "dft", "known_error": "In our tests on 74 crystals, none a known magnet or with a U, 83 quadrupole couplings lay typically 10% from the measured ones, but small ones can be far off, and in four salts with nearly degenerate d orbitals Fe's Mössbauer splittings were mostly 1.6 to 3 times too large."}, "notes": ["The gradients are for atoms at rest. Vzz is the tensor's principal value of largest size. A coupling is the size of eQVzz/h, for the isotope's tabulated quadrupole moment Q (Stone, IAEA, INDC(NDS)-0833, 2021). A site's number counts its element's sites in the structure's order.", "The gradients are those of the magnetic state, whose order, uneven filling of the orbitals or slight distortion can give a site a gradient or an asymmetry that the structure's symmetry forbids. Where it makes a site's atoms differ, the largest is given. An NQR line leaves out the hyperfine field of that order, which would split it.", "The remaining notes are on the crystal's structure and ground state.", "r²SCAN+rVV10 can choose the wrong magnetic order, or give one to a crystal that really has none."], "caution": "Some of these results are doubtful; see the notes after them.", "values": {"sites": {"Rb1": {"Vzz_1e21_V_per_m2": -1.42, "asymmetry": 0.85, "isotope": "87Rb", "quadrupole_coupling_size_MHz": 4.58, "highest_NQR_line_MHz": 2.55}, "Rb2": {"Vzz_1e21_V_per_m2": 1.89, "asymmetry": 0.12, "isotope": "87Rb", "quadrupole_coupling_size_MHz": 6.1, "highest_NQR_line_MHz": 3.06}, "V1": {"Vzz_1e21_V_per_m2": -5.09, "asymmetry": 0.03, "Vzz_axis": "at 41° to its shortest bond (to S)", "isotope": "51V", "quadrupole_coupling_size_MHz": 6.4, "highest_NQR_line_MHz": 1.37}, "V2": {"Vzz_1e21_V_per_m2": -4.59, "asymmetry": 0.1, "Vzz_axis": "at 41° to its shortest bond (to S)", "isotope": "51V", "quadrupole_coupling_size_MHz": 5.77, "highest_NQR_line_MHz": 1.23}, "P1": {"Vzz_1e21_V_per_m2": -3.02, "asymmetry": 0.61}, "P2": {"Vzz_1e21_V_per_m2": -2.99, "asymmetry": 0.44}, "S1": {"Vzz_1e21_V_per_m2": 13.3, "asymmetry": 0.33, "isotope": "33S", "quadrupole_coupling_size_MHz": 22.3, "highest_NQR_line_MHz": 11.4}, "S2": {"Vzz_1e21_V_per_m2": -4.82, "asymmetry": 0.86, "isotope": "33S", "quadrupole_coupling_size_MHz": 8.09, "highest_NQR_line_MHz": 4.52}, "S3": {"Vzz_1e21_V_per_m2": 17.4, "asymmetry": 0.11, "isotope": "33S", "quadrupole_coupling_size_MHz": 29.2, "highest_NQR_line_MHz": 14.7}, "S4": {"Vzz_1e21_V_per_m2": 17.5, "asymmetry": 0.09, "isotope": "33S", "quadrupole_coupling_size_MHz": 29.4, "highest_NQR_line_MHz": 14.7}, "S5": {"Vzz_1e21_V_per_m2": 13.3, "asymmetry": 0.34, "isotope": "33S", "quadrupole_coupling_size_MHz": 22.4, "highest_NQR_line_MHz": 11.4}, "S6": {"Vzz_1e21_V_per_m2": 5.76, "asymmetry": 0.82, "isotope": "33S", "quadrupole_coupling_size_MHz": 9.67, "highest_NQR_line_MHz": 5.35}, "S7": {"Vzz_1e21_V_per_m2": 15.2, "asymmetry": 0.59, "isotope": "33S", "quadrupole_coupling_size_MHz": 25.5, "highest_NQR_line_MHz": 13.5}, "S8": {"Vzz_1e21_V_per_m2": 15.4, "asymmetry": 0.62, "isotope": "33S", "quadrupole_coupling_size_MHz": 25.8, "highest_NQR_line_MHz": 13.7}}}, "structure": {"cell": {"a": 17.978, "b": 6.886, "c": 15.413, "beta": 124.31}, "sites": [["Rb", "4i", 0.1617, 0, 0.3574], ["Rb", "4i", 0.1949, 0, 0.8539], ["V", "4g", 0, 0.2895, 0], ["V", "4h", 0, 0.2131, 0.5], ["P", "4i", 0.171, 0, 0.0938], ["P", "4i", 0.4234, 0, 0.5986], ["S", "4i", 0.0543, 0, 0.9414], ["S", "4i", 0.1121, 0, 0.591], ["S", "4i", 0.2879, 0, 0.111], ["S", "4i", 0.3233, 0, 0.6163], ["S", "4i", 0.3897, 0, 0.445], ["S", "4i", 0.4769, 0, 0.0918], ["S", "8j", -0.0056, 0.2601, 0.3425], ["S", "8j", 0.1486, 0.2397, 0.156]], "relaxed_in": "r²SCAN+rVV10", "starting_structure": "a guess, made by putting other elements into another crystal's structure, and relaxing or resizing it with learned potentials"}, "ground_state": {"method": "r²SCAN+rVV10", "program": "dft", "energy_above_hull_meV_per_atom": 0, "magnetic_order": "ferromagnetic", "kind_of_order_is_decided_in_this_method": false}, "notes_on_the_results": {"notes": ["By Löwdin's projections, V1's d orbitals hold 3.67 electrons, and dxy + dx²−y² − (dxz + dyz)/2 − dz² is −0.29, with z along the axis of Vzz; V2's d orbitals hold 3.66 electrons, and dxy + dx²−y² − (dxz + dyz)/2 − dz² is −0.27, with z along the axis of Vzz. These counts move charge from anions to cations, so they compare only between sites with like neighbours, and to about 0.03 electron. A positive imbalance makes Vzz more positive, but uneven p orbitals, which aren't counted, often outweigh it.", "Where the asymmetry is near 1, Vzz's sign and axis say little.", "The remaining notes are on the crystal's structure and ground state.", "The magnetic order is undecided, since the lowest states are too close to rank with confidence.", "Calculated moments can open a gap as narrow as this crystal's in one that is really a metal, as r²SCAN's do in TaSe₂, though a real gap may also be wider."]}, "run_times": {"this_property": ["r²SCAN+rVV10 single point with electric field gradients (32 atoms, 72 k-points, spin-polarised): 2.4 min on 16 vCPUs (Intel Xeon).", "r²SCAN+rVV10 single point (32 atoms, 72 k-points, spin-polarised): 2.7 min on 16 vCPUs (Intel Xeon).", "Together these used 82 vCPU-minutes."]}}